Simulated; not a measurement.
{"formula": "Ca2PtAl3", "space_group": "P6_3/mmc", "property": "orbital make-up of the electronic states", "method": {"name": "r²SCAN, with Löwdin's projections of the states", "program": "our DFT code", "known_error": "In our tests on 61 crystals, our DFT code and VASP agreed within 0.05 eV on a centre and 1 point on a share nine times in ten, but another choice of orbitals often changes a share by 10 to 60% of itself, and typically moves a centre by 0.1 eV, or by 0.3 for an early metal's d and 0.7 for a metal's p."}, "notes": ["Our DFT code projects the states on free atoms' orbitals, made orthogonal by Löwdin's method, and our own script averages over energy, so counts and shares are approximate.", "A shell's centre is the mean energy of the middle 80% of its filled states, over all its element's atoms, and its marks are the means around their 10% and 90% points. Its count includes its share of the bonds, so a formally empty shell has one too.", "Energies are from the Fermi level, and states are counted down to −12 eV, or −17 for Al 3p. A shell may have gaps between its marks, so its centre is a mean and needn't be a level. Weight in a distant band can pull a mark far out, and the centre too.", "Densities of states are of both spins, and are converged to about 5%, except beside narrow peaks and in dips. Those at the Fermi level are averaged over about 0.1 eV, so beside a steep edge they take in its tail.", "The rest of the states lies in shells that aren't named, such as most elements' outer s, or in no orbital, as between the atoms. Most metals' empty p shells aren't projected on, so their neighbours' counts and shares take in part of that weight.", "The empty d shell of Ca is projected on for the shares, and not for the counts.", "The d shell of Ca is wide enough to take in part of the neighbours' states, so its weight at the Fermi level can be too high.", "These states are calculated without spin–orbit coupling, which would split Pt 5d."], "structure": {"cell": {"a": 5.591, "c": 8.748}, "sites": [["Ca", "4f", "1/3", "2/3", 0.0569], ["Pt", "2a", 0, 0, 0], ["Al", "6h", 0.8376, 0.6752, 0.25]], "relaxed_in": "r²SCAN", "starting_structure": "a calculated one from the Alexandria database"}, "values": {"filled_shells": {"Pt 5d": {"electrons_per_atom": 9.1, "centre_eV": -3.73, "lower_mark_eV": -5.0, "upper_mark_eV": -2.5}, "Al 3p": {"electrons_per_atom": 2.7, "centre_eV": -2.82, "lower_mark_eV": -6.5, "upper_mark_eV": -0.5}}, "states_at_the_fermi_level_per_eV_per_atom": 0.39, "mean_states_per_eV_per_atom_in_ranges_from_the_fermi_level": {"−1.5 to 0 eV": 0.44, "−0.3 to 0 eV": 0.33, "0 to 0.3 eV": 0.32, "0 to 1.5 eV": 0.43}, "shares_at_the_fermi_level_percent": {"Al 3p": 53, "Ca 3d": 24, "Pt 5d": 9, "the rest": 13}, "states_at_the_fermi_level_per_eV_per_atom_of_its_element": {"Ca 3d": 0.29, "Pt 5d": 0.21, "Al 3p": 0.42}}, "ground_state": {"method": "r²SCAN", "program": "our DFT code", "energy_above_hull_meV_per_atom": 0, "magnetic_order": "none"}, "notes_on_the_results": {"notes": ["Within 1.5 eV of the Fermi level the density of states, per eV and atom and averaged over about 0.1 eV, is highest (0.72) at +1.45 eV. Within 1.5 eV of the Fermi level it is lowest (0.19) at +0.55 eV."]}, "run_times": {"this_property": ["Our DFT code, r²SCAN single point with density of states, 2 runs (12 atoms, 256 k-points, 1,568-point k-mesh for the density of states): 14 to 15 s each on 16 vCPUs (AMD EPYC).", "Of these, the runs added for the analysis of the shells (methods run: r²SCAN) used 3.7 vCPU-minutes.", "Of these, the runs added for the analysis of the Fermi level (methods run: r²SCAN) used 4.0 vCPU-minutes.", "A calculation may also rest on runs that weren't added for it."]}}